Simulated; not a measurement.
{"formula": "YNi8Si3", "space_group": "C2/c", "property": "electric field gradients and quadrupole couplings", "method": {"name": "r²SCAN", "program": "our DFT code", "known_error": "In our tests on 74 crystals, 83 quadrupole couplings of various elements lay typically 10% from the measured ones, and within 25% four times in five, though small ones can be far off."}, "notes": ["The gradients are for atoms at rest. Vzz is the tensor's principal value of largest size. A coupling is the size of eQVzz/h, for the isotope's tabulated quadrupole moment Q (Stone, IAEA, INDC(NDS)-0833, 2021). A site's number counts its element's sites in the structure's order."], "caution": "Some of these results are doubtful; see the notes after them.", "structure": {"cell": {"a": 6.253, "b": 13.534, "c": 7.421, "beta": 113.64}, "sites": [["Y", "4e", 0, 0.3679, 0.25], ["Ni", "4a", 0, 0, 0], ["Ni", "4e", 0, 0.8779, 0.25], ["Ni", "8f", 0.0287, 0.168, 0.4206], ["Ni", "8f", 0.136, 0.425, 0.9305], ["Ni", "8f", 0.1411, 0.2907, 0.6707], ["Si", "4c", 0.25, 0.25, 0], ["Si", "8f", 0.2304, 0.0459, 0.3249]], "relaxed_in": "r²SCAN", "starting_structure": "a guess, made by putting other elements into another crystal's structure, and relaxing or resizing it with learned potentials"}, "values": {"sites": {"Y": {"Vzz_1e21_V_per_m2": 1.88, "asymmetry": 0.44}, "Ni1": {"Vzz_1e21_V_per_m2": -3.87, "asymmetry": 0.76, "Vzz_axis": "at 59° to its shortest bond (to Si)", "isotope": "61Ni", "quadrupole_coupling_size_MHz": 15.2, "highest_NQR_line_MHz": 8.28}, "Ni2": {"Vzz_1e21_V_per_m2": -1.12, "asymmetry": 0.99, "isotope": "61Ni", "quadrupole_coupling_size_MHz": 4.39, "highest_NQR_line_MHz": 2.53}, "Ni3": {"Vzz_1e21_V_per_m2": -1.64, "asymmetry": 0.46, "Vzz_axis": "at 85° to its shortest bond (to Si)", "isotope": "61Ni", "quadrupole_coupling_size_MHz": 6.41, "highest_NQR_line_MHz": 3.32}, "Ni4": {"Vzz_1e21_V_per_m2": -2.53, "asymmetry": 0.66, "Vzz_axis": "at 44° to its shortest bond (to Si)", "isotope": "61Ni", "quadrupole_coupling_size_MHz": 9.92, "highest_NQR_line_MHz": 5.31}, "Ni5": {"Vzz_1e21_V_per_m2": 2.54, "asymmetry": 0.6, "Vzz_axis": "towards a neighbouring Si", "isotope": "61Ni", "quadrupole_coupling_size_MHz": 9.95, "highest_NQR_line_MHz": 5.27}, "Si1": {"Vzz_1e21_V_per_m2": 2.63, "asymmetry": 0.45}, "Si2": {"Vzz_1e21_V_per_m2": 1.19, "asymmetry": 0.83}}}, "ground_state": {"method": "r²SCAN", "program": "our DFT code", "energy_above_hull_meV_per_atom": 2, "magnetic_order": "none"}, "notes_on_the_results": {"notes": ["By Löwdin's projections, Ni1's d orbitals hold 8.89 electrons, and dxy + dx²−y² − (dxz + dyz)/2 − dz² is −0.05, with z along the axis of Vzz; Ni4's d orbitals hold 8.89 electrons, and dxy + dx²−y² − (dxz + dyz)/2 − dz² is +0.05, with z along the axis of Vzz; Ni5's d orbitals hold 8.88 electrons, and dxy + dx²−y² − (dxz + dyz)/2 − dz² is +0.03, with z along the axis of Vzz. These counts move charge from anions to cations, so they compare only between sites with like neighbours, and to about 0.03 electron. A positive imbalance makes Vzz more positive, but uneven p orbitals, which aren't counted, often outweigh it.", "The gradient at Ni1, Ni2, Ni3, Ni4 and Ni5 is less sure than the known error says. In our repeats of gradients over 0.3 × 10²¹ V/m² that passed our other checks, our DFT code's and VASP's sizes differed by over a quarter at 17 of 48 sites of Ni and 12 of 44 of Ir, against 4% of all others.", "At Y, Si1 and Si2, a coarser mesh of k-points may change the gradient by up to a quarter, or by 0.04 × 10²¹ V/m² where it is small.", "Where the asymmetry is near 1, Vzz's sign and axis say little."]}, "run_times": {"this_property": ["Our DFT code, r²SCAN single point with electric field gradients, 2 runs (24 atoms): 72 s (420 k-points) and 2.9 min (720 k-points) on 16 vCPUs (Intel Xeon).", "Our DFT code, r²SCAN single point (24 atoms, 420 k-points): 2.1 min on 16 vCPUs (Intel Xeon).", "Together these used 99 vCPU-minutes."]}}